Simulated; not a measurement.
{"formula": "Sc6SnAs2Se3", "space_group": "C2/m", "property": "Bader charges", "method": {"name": "r²SCAN, with Bader's analysis of the density", "program": "our DFT code", "known_error": "In our tests on over 100 crystals, our DFT code's and VASP's mean charges of an element differed by 0.01 e in the median, and by about 0.3 e at most, in perchlorates, where our DFT code's match a calculation with all the electrons."}, "notes": ["Sites are numbered by element in the order of the structure's list, and are given only where an element's atoms differ by 0.05 e or more.", "A Bader charge is not an oxidation state: in a salt it's usually smaller, and in an alloy it also counts how the atoms share the space.", "Our own script averages the atoms' charges, and gives any maximum of the density on a bond between two like atoms of a non-metal or metalloid to those atoms.", "Electrons between the atoms, as in an electride, count as an atom's unless the density has a maximum there.", "The values leave out spin–orbit coupling."], "structure": {"cell": {"a": 17.133, "b": 3.902, "c": 7.888, "beta": 103.53}, "sites": [["Sc", "4i", 0.1696, 0, 0.0956], ["Sc", "4i", 0.1717, 0, 0.576], ["Sc", "4i", 0.4968, 0, 0.7408], ["Sn", "2a", 0, 0, 0], ["As", "4i", 0.3329, 0, 0.6652], ["Se", "2c", 0, 0, 0.5], ["Se", "4i", 0.3337, 0, 0.1685]], "relaxed_in": "r²SCAN", "starting_structure": "a calculated one from the Alexandria database"}, "values": {"mean_charges_e": {"Sc": 1.62, "Sn": -1.67, "As": -1.82, "Se": -1.46}, "charges_of_unlike_sites_e": {"Sc1": 1.63, "Sc2": 1.65, "Sc3": 1.58}, "mean_basin_volumes_Å3": {"Sc": 11.6, "Sn": 34.7, "As": 30.6, "Se": 30.4}}, "ground_state": {"method": "r²SCAN", "program": "our DFT code", "energy_above_hull_meV_per_atom": 37, "magnetic_order": "none"}, "run_times": {"this_property": ["Our DFT code, r²SCAN single point with Bader charges (12 atoms, 405 k-points): 20 s on 16 vCPUs (AMD EPYC)."]}}